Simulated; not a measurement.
{"formula": "C5H12O4", "space_group": "I-4", "property": "refractive index and optical absorption", "method": {"name": "r²SCAN+rVV10 by independent particles, moved to HSE06's gap, without excitons, local fields, phonons or spin–orbit coupling", "program": "dft", "known_error": "In our tests on three crystals of molecules or rare-gas atoms the refractive index was 6 to 9% too high, partly because their relaxed cells are denser than the measured ones."}, "notes": ["The onsets rest on HSE06's gap, which is too narrow in such crystals, and leave out excitons, which lower a real edge and so take back much of that error, or reverse it. In our two tests, that gap lay 0.3 and 0.4 eV above the measured edge of absorption.", "The remaining notes are on the crystal's structure and ground state.", "In a crystal of molecules, the gap in r²SCAN+rVV10 was typically 35 to 45% narrower than by G₀W₀ in our tests."], "structure": {"cell": {"a": 6.014, "c": 8.317}, "sites": [["C", "2a", 0, 0, 0], ["C", "8g", 0.1229, 0.165, 0.1081], ["H", "8g", 0.0028, 0.2537, 0.1831], ["H", "8g", 0.0757, 0.7638, 0.8115], ["H", "8g", 0.1072, 0.2287, 0.495], ["O", "8g", 0.1735, 0.742, 0.4829]], "relaxed_in": "r²SCAN+rVV10", "starting_structure": "a measured one from the Crystallography Open Database"}, "values": {"refractive_index_at_long_wavelengths": 1.57, "electronic_permittivity": 2.48, "refractive_index_at_589_nm": 1.58, "refractive_index_at_589_nm_by_polarisation": {"across c": 1.59, "along c": 1.57}, "birefringence_at_long_wavelengths": 0.026, "birefringence_at_589_nm": 0.025, "abbe_number": 80, "onset_of_direct_absorption_at_1_per_μm_eV": 7.35, "onset_above_band_gap_eV": 0.42, "onset_of_direct_absorption_at_10_per_μm_eV": 8.74, "direct_absorption_at_589_nm_per_μm": 0, "efficiency_of_an_ideal_solar_cell_0.5_μm_thick_by_direct_absorption_percent": 0.0}, "ground_state": {"method": "r²SCAN+rVV10", "program": "dft", "energy_above_hull_meV_per_atom": 160, "magnetic_order": "none"}, "notes_on_the_results": {"notes": ["Every transition is moved up by 1.28 eV, which makes the least direct gap 7.00 eV, as in HSE06. The band gap in HSE06 is 6.93 eV, and without phonons nothing is absorbed between the two.", "The transition across r²SCAN+rVV10's least direct gap, at Γ, is weak: its Kane energy 2|p|²/m is 0.03 eV, as a mean over polarisations (0.05 across c and 0.00 along c). That is summed over the 2 transitions within about 0.03 eV of the lowest. No transition at that point up to 3.0 eV higher has a mean Kane energy of 1 eV.", "Direct absorption that is under 1 per μm, but can still matter in a thick piece, begins at the least direct gap of 7.00 eV.", "The polarisations' onsets lie close together: their spread, from where one reaches 1 per μm to where all do, is 0.05 eV.", "Up to 14 eV, the mean ε₂, smoothed by 0.1 eV, has peaks of 1.2 at 10.2 eV and 3.9 at 13.1 eV."]}, "run_times": {"this_property": ["HSE06 single point with band energies (21 atoms, 45 k-points, bands at 5 k-points): 13 s on 16 vCPUs (AMD EPYC).", "r²SCAN+rVV10 single point with independent-particle optics (21 atoms, 5×5×5 k-mesh, 74 bands, k·p interpolation between the k-points): 28 s on 4 vCPUs (AMD EPYC).", "r²SCAN+rVV10 single point with independent-particle optics (21 atoms, 5×5×5 k-mesh, 1 k-point for the optics, 33 empty bands): 15 s on 4 vCPUs (AMD EPYC).", "Together these used 6.3 vCPU-minutes."]}}